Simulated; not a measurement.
{"property": "binding of a point defect to a dislocation", "host": "BP", "host_structure": "zinc-blende", "dislocation": "30° Shockley partial", "burgers_vector": "1/6⟨112⟩, 1.85 Å long", "line": "⟨110⟩", "glide_plane": "{111}", "core": "P core", "form": "glide set, with its core atoms paired along the line", "defect": "B in place of P", "series": ["Substitutes for P, and its vacancy, at the 30° Shockley partial (P core) in BP, by defect", "B in place of P at the dislocations of BP, by dislocation"], "definition": "The defect's energy in the perfect crystal less that at its best place found at the core, each over the same cell without it, so that a positive value means attraction. The defect is defined by the atoms added and removed, and may take any shape. The main value has the Fermi level at the middle of each method's own gap, and on each side the charge that HSE06 makes stable there, among those found. The cores' own bands keep their filling.", "cell": "A periodic cell of 576 atoms, 12.8 Å long along the line, has two straight dislocations of opposite sign, joined by a ribbon of intrinsic stacking fault. Each lies 15 Å from the nearest other, and the cell was strained to cancel its mean stress, except along the line. The two cores are chemically unlike, and can carry opposite charges, which shifts each one's electrostatic potential. One dislocation takes the defect.", "method": "Plane-wave PAW DFT in our DFT code, at 0 K, with no vibrations or spin–orbit coupling. Every run has a cutoff of 330 eV (the middle of its fade, and below the program's default for many elements) and Gaussian smearing of 0.01 eV. r²SCAN relaxed the structures, at its own lattice. The values in HSE06 and a dielectric-dependent r²SCAN hybrid (11.4% exact exchange, which is 1/ε∞ in r²SCAN) are single points on those. Each supercell's energy follows our DFT code's search for lower electronic states, magnetic ones included. The reference is a perfect supercell of 576 atoms with the same length along the line. Forces are under 0.02 eV/Å, at the k-point (¼, ¼, ¼). Charged cells have Kumagai and Oba's correction, with r²SCAN's static permittivity (a mean of 8.8), and the two cells are aligned by the potential at the atoms farthest from the cores. A charge counts only where our own test finds its carriers bound to the defect, and not spread through the cell or along a core. A carrier that only a hybrid's own relaxation would trap is missed.", "search": "At the core the learned potential PET-MAD made 62 relaxations, from unlike sites and from random leaps. At each charge of the main search another learned potential relaxed 41 starts. DFT relaxed 30 structures: the lowest of those and some sites picked for their strain or bonding, and at other charges its own lowest and some with a bond opened. The perfect crystal was searched likewise, with 10 in DFT.", "known_errors": "This kind of calculation missed its small check against measurements. In Si, r²SCAN binds neutral O 44% and neutral B 90% more strongly than measured, and neutral Au 53% more weakly, though measurements average over sites. A weaker check of sites, mostly against images of nitride alloys, passed with 9 of 10: in eight cases in GaN, AlN and diamond (four from one experiment) r²SCAN puts the solute on the observed side of the core, as its size alone would, and in GaN it picks the dislocation that gathers more Al, but not the one that gathers more Mg. Binding energies in other hosts, and the charge levels, are unchecked. In 15 repeats, a cell with 1.8 times the atoms changed r²SCAN's binding by 0.025 eV (3%) on average, and by up to 0.08 eV (20%) for a charged dopant in GaAs. In 5, a longer line changed it by 0.016 eV (1%) on average. In 29 random cases, two searches from different seeds, one twice as wide and neither with exchanges of atoms, gave main values within 0.05 eV in 25. For a vacancy and an interstitial in SiC they differed by 0.6 and 0.7 eV (19 and 66%). In 6 cases the energy at some charge differed by over 0.1 eV, so the other charges and the levels are less sure. On 67 bindings in 14 semiconductors, r²SCAN in VASP differed by 0.024 eV (2%) on average, and at most by 0.18 eV (43%), for Cu in InP. That leaves out five in which VASP ended in another spin state, and those in which it gave no value. In 58 tests of r²SCAN, PBEsol and RPBE on small cells, these settings gave forces within 0.5% of those at 600 eV with the default cores.", "doubts": ["A charged defect's binding here includes the electrostatic potential of a charged line, which depends on the distance to the other core, and in a real crystal on its screening."], "charge": {"at_the_core": -2, "in_the_perfect_crystal": -2}, "binding_energy_eV": {"r²SCAN": 1.72, "HSE06": 1.81, "dielectric-dependent r²SCAN hybrid": 1.79}, "agreement": "All find attraction. They span 0.09 eV, or 5% of their mean size.", "by_charge": {"+2": {"r²SCAN at the core": "leaves holes in a band", "r²SCAN in the perfect crystal": "leaves holes in a band"}, "+1": {"r²SCAN at the core": "leaves holes in a band", "r²SCAN in the perfect crystal": "leaves holes in a band"}, "0": {"r²SCAN at the core": "4 B at 1.71–1.94 Å, 0.0 μB, and metastable, as freeing carriers to a band gains 0.12 eV", "r²SCAN in the perfect crystal": "4 B at 1.75–2.43 Å, 0.0 μB"}, "−1": {"r²SCAN at the core": "4 B at 1.72–1.90 Å, 1.0 μB, and metastable, as freeing carriers to a band gains 0.32 eV", "r²SCAN in the perfect crystal": "4 B at 1.78–2.09 Å, 1.0 μB"}, "−2": {"r²SCAN at the core": "3 B + 1 P at 1.74–2.24 Å, 0.0 μB", "r²SCAN in the perfect crystal": "4 B at 1.81 Å, 0.0 μB", "binding_eV": {"r²SCAN": 1.72, "HSE06": 1.81}}}, "charge_levels": {"about": "Transitions between the charges that count, in eV above the perfect crystal's valence edge, so with no shallow, hydrogen-like ones. HSE06 has only the charges that r²SCAN makes stable, or nearly so, in or near its gap, at the core or in the crystal. The core's are given only within the window in which the clean core stays neutral, as judged by the clean array's bands and by opening a bond to trap two carriers.", "r²SCAN": {"crystal's_gap": 1.42, "in_the_perfect_crystal": {"0/−1": 0.27, "−1/−2": 0.68}, "window": [0.15, 1.15], "at_the_core": "none found", "binding_eV_with_the_Fermi_level_at_the_window's_ends": [1.07, 1.72]}, "HSE06": {"crystal's_gap": 1.96, "in_the_perfect_crystal": {"0/−1": 0.51, "−1/−2": 0.95}, "window": [0.16, 1.68], "at_the_core": "none found", "binding_eV_with_the_Fermi_level_at_the_window's_ends": [0.66, 1.81]}}, "by_place": {"about": "r²SCAN's binding at each unlike place that it relaxed, with the charge 0 there and in the perfect crystal. It leaves out 6 where the defect didn't hold that charge or the other dislocation changed, which may be lower.", "columns": ["x from the core's middle (Å)", "y", "the clean site's volume (% over the crystal's)", "nearest atoms", "binding (eV)"], "rows": [[0.8, -3.5, -5.1, "4 B at 1.71–1.94 Å", 0.65], [-8.9, 7.5, 0.0, "4 B at 1.76–2.28 Å", 0.02, "between the dislocations"]]}, "structures_in_r²SCAN": {"about": "Of the main states. Atoms are given in Å from the guest, with z along the line, and at the core y normal to {111}. The crystal's nearest neighbours are 1.96 Å apart. A Löwdin charge depends on its basis, and suits only a comparison of the two places.", "clean_core": {"period_ang": 6.42, "in_6.42_ang_of_line": {"rings_of_3_4_5_or_7_atoms": {"5": 3}, "atoms_without_their_four_usual_neighbours": {"P bonded to 3 B and 1 P": 2}}, "shortest_and_longest_bonds_ang": {"B–P": [1.9, 2.08], "P–P": [2.35, 2.35]}, "least_and_greatest_bond_angle_deg": [92, 123]}, "at_the_core": {"ang_from_the_core's_middle": 0.9, "side": "the extra half-plane's (compressed)", "clean_site's_Voronoi_volume_percent_over_the_crystal's": 9.4, "clean_site's_neighbours": {"B": 3, "P": 1}, "electron's_potential_energy_at_the_clean_site_over_the_far_atoms'_eV": -0.73, "nearest_atoms": "3 B + 1 P at 1.74–2.24 Å", "ang_off_its_site": 0.03, "host_atoms_that_moved_over_0.3_bonds": 0, "Lowdin_charge_e": -0.28, "moment_added_to_the_cell_muB": 0.0, "charge_correction_eV": 0.4, "atoms": ["B 0.00 0.00 0.00", "B -1.55 0.80 -0.08", "B 0.01 -1.74 -0.36", "B 1.52 0.77 -0.63", "P 0.04 0.02 2.24", "P 2.67 0.20 0.89", "P 0.94 -2.52 1.13", "P -2.62 0.21 1.46", "P -2.49 0.19 -1.72", "P -1.78 -2.46 -0.28", "P -1.40 2.78 0.21", "B 1.75 0.84 2.49", "P 1.49 2.74 -0.98", "P 0.91 -2.41 -2.01", "B 0.04 -1.86 2.74", "P 2.58 0.19 -2.23", "B 2.74 -1.78 1.02", "B 0.51 3.43 0.51", "B -2.70 -1.78 1.35", "B -1.57 0.83 3.04"]}, "in_the_perfect_crystal": {"nearest_atoms": "4 B at 1.81 Å", "ang_off_its_site": 0.0, "host_atoms_that_moved_over_0.3_bonds": 0, "Lowdin_charge_e": -0.3, "moment_added_to_the_cell_muB": 0.0, "charge_correction_eV": 0.41, "atoms": ["B 0.00 0.00 0.00", "B -0.85 0.60 1.48", "B -0.85 0.60 -1.48", "B 1.71 0.60 0.00", "B 0.00 -1.81 0.00", "P -1.81 -2.58 0.00", "P 1.83 2.57 0.00", "P 0.91 -2.58 -1.57", "P -2.73 0.01 -1.59", "P 2.74 0.01 -1.57", "P -2.73 0.01 1.59", "P 2.74 0.01 1.57", "P -0.92 2.57 -1.59", "P 0.91 -2.58 1.57", "P -0.92 2.57 1.59", "P -0.01 0.01 -3.16", "P -0.01 0.01 3.16"]}}, "run_times": ["r²SCAN relaxation of the host alone in the dipole's cell, with a search for lower electronic states, in our DFT code (576 atoms): 23 s on one H100.", "a search of a defect's sites and shapes, with the learned potential PET-MAD, 2 runs (576 atoms): 264 to 350 s each on 16 vCPUs (AMD EPYC 9755).", "r²SCAN relaxation of the defect in the dipole's cell, with a search for lower electronic states, in our DFT code, 30 runs (576 atoms): 18 to 71 s each on one H100.", "relaxations with a learned potential, and not DFT, 10 runs (576 atoms): 2 to 11 s each on one shared H100.", "HSE06 single point of the defect in the dipole's cell, with a search for lower electronic states, in our DFT code, 2 runs (576 atoms): 32 to 174 s each on one H100.", "HSE06 single point of the host alone in the dipole's cell, with a search for lower electronic states, in our DFT code (576 atoms): 33 s on one H100.", "r²SCAN relaxation of carriers that the clean core traps, in the dipole's cell, with a search for lower electronic states, in our DFT code, 2 runs (576 atoms): 20 to 26 s each on one H100.", "HSE06 single point of carriers that the clean core traps, in the dipole's cell, with a search for lower electronic states, in our DFT code (576 atoms): 36 s on one H100.", "dielectric-dependent r²SCAN hybrid single point of the defect in the dipole's cell, with a search for lower electronic states, in our DFT code (576 atoms): 40 s on one H100.", "dielectric-dependent r²SCAN hybrid single point of the host alone in the dipole's cell, with a search for lower electronic states, in our DFT code (576 atoms): 44 s on one H100.", "r²SCAN relaxation of the host alone in the perfect supercell, with a search for lower electronic states, in our DFT code (576 atoms): 20 s on one H100.", "r²SCAN relaxation of the defect in the perfect supercell, with a search for lower electronic states, in our DFT code, 10 runs (576 atoms): 18 to 38 s each on one H100.", "HSE06 single point of the defect in the perfect supercell, with a search for lower electronic states, in our DFT code, 3 runs (576 atoms): 32 s each on one H100.", "HSE06 single point of the host alone in the perfect supercell, with a search for lower electronic states, in our DFT code (576 atoms): 32 s on one H100.", "dielectric-dependent r²SCAN hybrid single point of the defect in the perfect supercell, with a search for lower electronic states, in our DFT code (576 atoms): 39 s on one H100.", "dielectric-dependent r²SCAN hybrid single point of the host alone in the perfect supercell, with a search for lower electronic states, in our DFT code (576 atoms): 41 s on one H100."]}